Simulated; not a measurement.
{"formula": "Li3MnO4", "space_group": "Pmn2_1", "property": "band gap", "method": {"name": "HSE06, without phonons or spin–orbit coupling", "program": "dft", "known_error": "In our tests on 44 magnetic insulators of 3d metals, HSE06 missed the measured gap, mostly an edge of absorption, by 0.7 eV on average, and was usually too wide."}, "notes": ["The least direct gap is taken within one spin.", "HSE06's band edges were sought on its k-mesh, at points where the ground state's bands lie at or near their edges, and where its own levels pointed to a narrower gap. So a place that symmetry doesn't fix is usually taken from those bands, and is only rough.", "Excitations within a partly filled d shell can absorb light far below this gap.", "Coordinates of k are in the reciprocal axes of the conventional cell.", "The remaining notes are on the crystal's structure and ground state.", "r²SCAN+U can choose the wrong magnetic order, or give one to a crystal that really has none."], "caution": "The crystal's structure or ground state is in some doubt; see the notes after the results.", "structure": {"cell": {"a": 6.254, "b": 5.373, "c": 4.915}, "sites": [["Li", "2a", 0, 0.162, 0], ["Li", "4b", 0.2476, 0.3296, 0.4992], ["Mn", "2a", 0, 0.8282, 0.4915], ["O", "2a", 0, 0.1277, 0.5982], ["O", "2a", 0, 0.8239, 0.1471], ["O", "4b", 0.223, 0.6795, 0.6006]], "relaxed_in": "r²SCAN+U (U = 1.7 eV on Mn)", "starting_structure": "a calculated one from the Materials Cloud three-dimensional crystals database, as copied in the data set Massive Atomic Diversity"}, "values": {"band_gap_eV": 3.52, "gap_type": "indirect, but nearly direct", "valence_top_at": "near k = (0.33, 0.5, 0)", "conduction_bottom_at": "Γ", "least_direct_gap_eV": 3.53, "least_direct_gap_at": "Γ", "sizes_of_the_largest_moments_within_atomic_spheres_μB": {"Mn": 1.6}}, "ground_state": {"method": "r²SCAN+U", "program": "dft", "energy_above_hull_meV_per_atom": 60, "band_gap_eV": 2.12, "magnetic_order": "ferromagnetic", "kind_of_order_is_decided_in_this_method": false}, "notes_on_the_results": {"notes": ["Both edges belong to the majority spin.", "The remaining notes are on the crystal's structure and ground state.", "The magnetic order is undecided, since the lowest states are too close to rank with confidence.", "The gap depends on the order: in r²SCAN+U and on the same k-points, another state, with opposed spins and no net moment, has a gap that is 0.32 eV wider."]}, "run_times": {"this_property": ["HSE06 single point with band energies (16 atoms, 54 k-points, bands at 9 k-points, spin-polarised): 44 s on 16 vCPUs (AMD EPYC)."]}}